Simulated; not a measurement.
{"material": "C2/m TaAs₂(10-1) on Cmc2₁ WP₂(021)", "family": "joints between two conductors", "design": {"substrate": "WP2", "film": "TaAs2", "fit": 1}, "method": "One abrupt interface between two stoichiometric slabs in vacuum, at 0 K, with the film strained to the substrate. Indices are on the axes of each space group's standard setting. Each crystal was relaxed beforehand in r²SCAN+rVV10 in VASP. The learned potential PET-MAD ranked its faces and endings, and with D3 chose the arrangement, and but for magnetic metals and some other magnets set the film's thinning and inner displacements and each slab's far face, which DFT holds as they are. r²SCAN+rVV10 in our DFT code (PAW, 480 eV, dipole correction) relaxed up to 6 Å on each side of the interface, and the same atoms of each slab alone, for up to three pairs of endings. The values are those of the pair with the highest work of separation less the cost of its two cuts, which is the potential's less what the bare slabs gain in DFT.", "check_against_measurements": {"summary": "The works were compared with published values for 30 pairs. The 6 pairs of solid elements, whose values rest on estimated surface energies, were 0.27 J/m² off (root mean square), but the 24 of a metal on a carbide, nitride or boride, mostly measured as liquid drops and then raised by 28% (the median by which the solid metals' calculated surface energies exceed their liquids' measured surface tensions), were 1.3 J/m² too high on average, and their differences hardly beat predicting none (1.15 against 1.26 J/m²). The work functions of 41 faces, nearly all of elements, were 0.31 eV off, and 0.11 eV too low on average. Works between other compounds, and the distance, are unchecked. About a fifth of the library was added after this comparison: most of its magnets, ordered alloys and semimetals, every crystal of over 24 atoms, and those with Pr, Nd or a noble gas.", "properties": {"work of separation": {"bar": "missed, with an error in a change of 1.18 J/m², against a bar of 0.45 and 1.44 for predicting no change", "least_change_taken_as_resolved": "1.45 J/m²"}, "contact potential": {"bar": "missed, with an error in a change of 0.41 eV, against a bar of 0.30 and 0.82 for predicting no change", "least_change_taken_as_resolved": "0.45 eV"}}}, "warnings": ["Nothing tests how far the two crystals would react in time, or whether this interface could be grown. Other faces, endings or oxygen contents can give very different values."], "caution": "Some of these results are doubtful; see the notes after them.", "substrate": {"formula": "WP2", "space_group": "Cmc2_1", "lattice_lengths_A": [3.172, 11.144, 4.972], "face": "(021)", "cells_in_the_ending": 1, "outer_planes_before_relaxing": "P₂, P at 1.3 Å, W at 1.6 Å, W at 2.1 Å", "on_the_relaxed_bare_face": "each element's outermost atom lies at a depth of 0.0 Å for P and 1.9 Å for W", "bare_work_function_eV": 5.36}, "film": {"formula": "TaAs2", "space_group": "C2/m", "lattice_lengths_A": [9.348, 3.406, 7.78], "face": "(10-1)", "cells_in_the_ending": 1, "outer_planes_before_relaxing": "As, As at 0.6 Å, Ta at 1.2 Å, Ta at 1.7 Å", "on_the_relaxed_bare_face": "each element's outermost atom lies at a depth of 0.0 Å for As and 1.2 Å for Ta", "note": "The lattice lengths are the unstrained crystal's, and the bare levels the strained film's.", "bare_work_function_eV": 4.96}, "fit": "4 cells of TaAs₂(10-1) on 5 of WP₂(021), with [101] along [31-2], in 118.4 Å² and 216 atoms; the film is strained by +2.2% and −2.2% in the plane and +0.1% along its normal", "values": {"work_of_separation_J_per_m2": 1.04, "shortest_distance_across_A": 2.26, "contact_potential_eV": -0.4}, "standard_errors": {}, "definitions": {"work_of_separation_J_per_m2": "The energy to part the interface into two relaxed slabs, with the film still strained.", "shortest_distance_across_A": "The shortest distance between an atom of the substrate and one of the film.", "contact_potential_eV": "The film's work function less the substrate's, on the bare faces that join."}, "search": ["the learned potential PET-MAD, with D3's dispersion, relaxed 32 placings, and has a work of separation of 1.40 J/m² for this one", "WP₂ ends, before relaxing and in one cell of its face, in P₂, P at 1.3 Å, W at 1.6 Å, W at 2.1 Å", "TaAs₂ ends, before relaxing and in one cell of its face, in As, As at 0.6 Å, Ta at 1.2 Å, Ta at 1.7 Å"], "other_endings": [], "bonding": "shortest distance across 2.26 Å (As–P, the film's atom first); contacts within 1.17 times their covalent radii and 0.7 Å of both atoms' shortest: As–P 5.1 per nm² at 2.26–2.62 Å, Ta–P 3.4 per nm² at 2.62–2.98 Å, As–W 0.8 per nm² at 2.88 Å", "structure": {"cell_A": [[4.757, 7.468, 0.0], [-11.1, 7.468, 0.0], [0.0, 0.0, 43.2]], "symbols": "P W W P P P P W W P P P P W W P P P P W W P P P P W W P P P P W W P P P P W W P P P P W W P P P P W W P P P P W W P P P P W W P P P P W W P P P P W W P P P P W W P P P P W W P P P P W W P P P P W W P P P P W W P P P P W W P P P P W W P P P As As Ta Ta As As As As Ta Ta As As As As Ta Ta As As As As Ta Ta As As As As Ta Ta As As As As Ta Ta As As As As Ta Ta As As As As Ta Ta As As As As Ta Ta As As As As Ta Ta As As As As Ta Ta As As As As Ta Ta As As As As Ta Ta As As As As Ta Ta As As As As Ta Ta As As As As Ta Ta As As", "substrate_atoms": 120, "positions_from_the_learned_potential_A": [[-6.35, 13.48, 7.08], [-4.76, 11.81, 7.95], [-9.52, 7.41, 8.42], [-4.76, 9.37, 8.41], [-6.35, 11.81, 9.75], [-6.34, 13.94, 9.98], [-4.76, 9.31, 10.64], [-6.34, 7.59, 11.51], [-6.34, 10.74, 11.97], [-4.76, 12.64, 12.29], [-4.76, 7.64, 13.41], [-4.76, 9.78, 13.61], [-4.76, 12.59, 14.44], [-6.34, 10.85, 15.21], [-6.34, 14.05, 15.68], [-6.34, 8.47, 15.96], [-4.75, 10.95, 17.08], [-4.75, 13.08, 17.32], [-6.31, 8.46, 18.11], [-6.33, 14.13, 18.89], [-4.69, 9.94, 19.34], [-6.31, 11.76, 19.6], [-9.45, 7.11, 20.6], [-6.34, 9.39, 20.97], [-7.93, 6.01, 7.08], [-6.35, 4.34, 7.95], [-6.34, 7.41, 8.42], [-1.59, 9.37, 8.41], [-3.17, 11.81, 9.75], [-7.93, 6.47, 9.98], [-1.59, 9.31, 10.64], [-3.17, 7.59, 11.51], [-3.17, 10.74, 11.97], [-6.34, 5.17, 12.29], [-1.59, 7.64, 13.41], [-1.59, 9.78, 13.61], [-6.34, 5.12, 14.44], [-3.17, 10.85, 15.21], [-7.93, 6.59, 15.68], [-3.16, 8.46, 15.98], [-1.57, 10.92, 17.12], [-6.3, 5.58, 17.33], [-3.15, 8.39, 18.14], [-7.87, 6.7, 18.88], [-1.65, 9.88, 19.43], [-3.16, 11.76, 19.65], [-6.33, 7.17, 20.82], [-3.25, 8.82, 20.97], [-4.76, 6.01, 7.08], [-3.17, 4.34, 7.95], [-3.17, 7.41, 8.42], [1.58, 9.37, 8.41], [-4.76, 4.34, 9.75], [-4.76, 6.47, 9.98], [1.59, 9.31, 10.64], [0.0, 7.59, 11.51], [-4.76, 3.27, 11.97], [-3.17, 5.17, 12.29], [1.59, 7.64, 13.41], [-3.17, 2.31, 13.61], [-3.17, 5.12, 14.44], [-4.76, 3.38, 15.21], [-4.76, 6.59, 15.68], [0.01, 8.47, 16.05], [-3.2, 3.45, 17.16], [-3.19, 5.59, 17.35], [-0.01, 8.46, 18.25], [-4.8, 6.69, 18.93], [-3.2, 2.49, 19.66], [-4.94, 4.33, 19.95], [-3.21, 6.61, 20.84], [-0.23, 9.23, 21.35], [1.58, 6.01, 7.08], [-7.93, 11.81, 7.95], [3.17, 7.41, 8.42], [-7.93, 9.37, 8.41], [1.58, 4.34, 9.75], [1.59, 6.47, 9.98], [-7.93, 9.31, 10.64], [-9.51, 7.59, 11.51], [1.59, 3.27, 11.97], [3.17, 5.17, 12.29], [-7.93, 7.64, 13.41], [-7.93, 9.78, 13.61], [3.17, 5.12, 14.44], [1.59, 3.38, 15.21], [1.59, 6.59, 15.68], [-9.51, 8.47, 15.95], [-7.95, 10.98, 17.07], [3.14, 5.63, 17.32], [-9.49, 8.43, 18.09], [1.54, 6.68, 18.99], [-7.92, 9.99, 19.27], [1.57, 4.29, 19.83], [3.19, 6.42, 20.81], [-9.39, 9.25, 21.03], [-1.59, 6.01, 7.08], [-0.0, 4.34, 7.95], [-0.0, 7.41, 8.42], [-0.0, 1.9, 8.41], [-1.59, 4.34, 9.75], [-1.58, 6.47, 9.98], [0.0, 1.84, 10.64], [3.17, 7.59, 11.51], [-1.59, 3.27, 11.97], [-0.0, 5.17, 12.29], [-0.0, 0.17, 13.41], [-0.0, 2.31, 13.61], [-0.0, 5.12, 14.44], [-1.59, 3.38, 15.21], [-1.59, 6.59, 15.68], [3.14, 8.47, 15.99], [0.01, 3.48, 17.1], [0.01, 5.61, 17.36], [3.12, 8.43, 18.16], [-1.58, 6.62, 18.97], [0.02, 2.42, 19.32], [-1.52, 4.24, 19.61], [-0.09, 7.06, 20.89], [-1.44, 1.1, 20.76], [-6.78, 6.52, 36.12], [-4.03, 10.89, 35.63], [-4.37, 13.41, 34.94], [-7.54, 8.44, 34.39], [-5.02, 9.26, 34.08], [-7.07, 6.06, 33.2], [-5.03, 12.36, 32.59], [-7.07, 9.19, 31.92], [-4.6, 9.94, 31.43], [-5.75, 14.34, 30.84], [-8.03, 7.62, 30.31], [-5.32, 11.92, 29.66], [-5.25, 8.89, 28.95], [-7.3, 5.72, 28.3], [-7.59, 8.34, 27.77], [-5.96, 10.84, 27.19], [-3.48, 11.61, 26.72], [-5.55, 8.39, 25.99], [-8.23, 7.29, 25.36], [-5.49, 11.61, 24.64], [-2.98, 12.31, 24.24], [-9.09, 9.24, 23.62], [-6.64, 9.91, 23.17], [-8.8, 6.57, 22.68], [-4.01, 4.65, 36.12], [-1.26, 9.03, 35.63], [-1.6, 11.55, 34.94], [-4.76, 6.57, 34.39], [-2.24, 7.39, 34.08], [-4.3, 4.2, 33.2], [-2.26, 10.49, 32.59], [-4.3, 7.32, 31.92], [-1.82, 8.07, 31.43], [-2.97, 12.47, 30.84], [-5.25, 5.76, 30.31], [-2.54, 10.05, 29.66], [-2.48, 7.02, 28.95], [-4.52, 3.85, 28.3], [-4.82, 6.47, 27.77], [-3.19, 9.0, 27.19], [-0.71, 9.75, 26.65], [-2.77, 6.58, 25.98], [-5.4, 5.43, 25.26], [-2.71, 9.74, 24.65], [-0.2, 10.38, 24.03], [-6.24, 7.28, 23.44], [-3.78, 8.2, 23.16], [-5.7, 4.81, 22.34], [-1.23, 2.78, 36.12], [1.52, 7.16, 35.63], [1.18, 9.68, 34.94], [-1.98, 4.7, 34.39], [0.53, 5.52, 34.08], [-1.52, 2.33, 33.2], [0.52, 8.62, 32.59], [-1.52, 5.46, 31.92], [0.95, 6.2, 31.43], [-0.2, 10.6, 30.84], [-2.48, 3.89, 30.31], [0.23, 8.18, 29.66], [0.3, 5.16, 28.95], [-1.75, 1.99, 28.3], [-2.04, 4.61, 27.77], [-0.44, 7.14, 27.18], [2.03, 7.87, 26.77], [0.01, 4.74, 26.05], [-2.74, 3.61, 25.34], [-0.01, 7.78, 24.58], [2.43, 8.66, 24.36], [-3.37, 5.62, 23.43], [-0.81, 6.14, 22.97], [-2.8, 3.22, 22.37], [-9.56, 8.38, 36.12], [-6.81, 12.76, 35.63], [3.95, 7.81, 34.94], [0.79, 2.84, 34.39], [-7.79, 11.13, 34.08], [-9.85, 7.93, 33.2], [3.3, 6.75, 32.59], [1.25, 3.59, 31.92], [-7.37, 11.8, 31.43], [2.58, 8.74, 30.84], [0.3, 2.02, 30.31], [3.01, 6.32, 29.66], [-8.03, 10.76, 28.95], [-10.07, 7.59, 28.3], [0.73, 2.74, 27.77], [2.34, 5.26, 27.19], [-6.27, 13.44, 26.79], [-8.32, 10.32, 26.01], [0.05, 1.68, 25.49], [2.7, 5.96, 24.53], [-5.94, 14.24, 24.38], [-0.6, 3.65, 23.75], [1.73, 4.32, 22.84], [-0.38, 1.21, 22.78]], "relaxed_positions_A": [[-6.35, 13.48, 7.08], [-4.76, 11.81, 7.95], [-9.52, 7.41, 8.42], [-4.76, 9.37, 8.41], [-6.35, 11.81, 9.75], [-6.34, 13.94, 9.98], [-4.76, 9.31, 10.64], [-6.34, 7.59, 11.51], [-6.34, 10.74, 11.97], [-4.76, 12.64, 12.29], [-4.76, 7.64, 13.41], [-4.76, 9.78, 13.61], [-4.76, 12.59, 14.44], [-6.34, 10.85, 15.21], [-6.34, 14.05, 15.68], [-6.34, 8.48, 15.97], [-4.75, 10.96, 17.1], [-4.75, 13.09, 17.31], [-6.31, 8.45, 18.11], [-6.34, 14.14, 18.92], [-4.72, 9.92, 19.34], [-6.31, 11.78, 19.52], [-9.45, 7.11, 20.64], [-6.35, 9.36, 20.97], [-7.93, 6.01, 7.08], [-6.35, 4.34, 7.95], [-6.34, 7.41, 8.42], [-1.59, 9.37, 8.41], [-3.17, 11.81, 9.75], [-7.93, 6.47, 9.98], [-1.59, 9.31, 10.64], [-3.17, 7.59, 11.51], [-3.17, 10.74, 11.97], [-6.34, 5.17, 12.29], [-1.59, 7.64, 13.41], [-1.59, 9.78, 13.61], [-6.34, 5.12, 14.44], [-3.17, 10.85, 15.21], [-7.93, 6.59, 15.68], [-3.17, 8.47, 16.0], [-1.58, 10.93, 17.14], [-6.3, 5.6, 17.33], [-3.17, 8.38, 18.16], [-7.88, 6.71, 18.9], [-1.63, 9.87, 19.43], [-3.17, 11.76, 19.68], [-6.32, 7.18, 20.86], [-3.25, 8.84, 21.04], [-4.76, 6.01, 7.08], [-3.17, 4.34, 7.95], [-3.17, 7.41, 8.42], [1.58, 9.37, 8.41], [-4.76, 4.34, 9.75], [-4.76, 6.47, 9.98], [1.59, 9.31, 10.64], [0.0, 7.59, 11.51], [-4.76, 3.27, 11.97], [-3.17, 5.17, 12.29], [1.59, 7.64, 13.41], [-3.17, 2.31, 13.61], [-3.17, 5.12, 14.44], [-4.76, 3.38, 15.21], [-4.76, 6.59, 15.68], [0.0, 8.48, 16.05], [-3.19, 3.47, 17.17], [-3.19, 5.61, 17.33], [-0.02, 8.45, 18.24], [-4.8, 6.68, 18.95], [-3.19, 2.48, 19.66], [-4.94, 4.34, 19.95], [-3.22, 6.65, 20.87], [-0.23, 9.23, 21.36], [1.58, 6.01, 7.08], [-7.93, 11.81, 7.95], [3.17, 7.41, 8.42], [-7.93, 9.37, 8.41], [1.58, 4.34, 9.75], [1.59, 6.47, 9.98], [-7.93, 9.31, 10.64], [-9.51, 7.59, 11.51], [1.59, 3.27, 11.97], [3.17, 5.17, 12.29], [-7.93, 7.64, 13.41], [-7.93, 9.78, 13.61], [3.17, 5.12, 14.44], [1.59, 3.38, 15.21], [1.59, 6.59, 15.68], [-9.51, 8.48, 15.96], [-7.93, 10.99, 17.08], [3.14, 5.64, 17.3], [-9.49, 8.44, 18.1], [1.55, 6.67, 19.01], [-7.91, 9.99, 19.29], [1.57, 4.28, 19.75], [3.2, 6.46, 20.88], [-9.39, 9.25, 21.06], [-1.59, 6.01, 7.08], [-0.0, 4.34, 7.95], [-0.0, 7.41, 8.42], [-0.0, 1.9, 8.41], [-1.59, 4.34, 9.75], [-1.58, 6.47, 9.98], [0.0, 1.84, 10.64], [3.17, 7.59, 11.51], [-1.59, 3.27, 11.97], [0.0, 5.17, 12.29], [0.0, 0.17, 13.41], [0.0, 2.31, 13.61], [0.0, 5.12, 14.44], [-1.59, 3.38, 15.21], [-1.59, 6.59, 15.68], [3.16, 8.48, 15.99], [0.01, 3.49, 17.11], [0.01, 5.63, 17.34], [3.12, 8.43, 18.16], [-1.58, 6.63, 18.98], [0.0, 2.42, 19.35], [-1.51, 4.25, 19.58], [-0.11, 7.06, 20.92], [-1.49, 1.13, 20.82], [-6.77, 6.52, 36.17], [-4.02, 10.9, 35.68], [-4.36, 13.42, 34.99], [-7.52, 8.44, 34.44], [-5.0, 9.26, 34.13], [-7.06, 6.07, 33.25], [-5.01, 12.36, 32.64], [-7.06, 9.19, 31.96], [-4.58, 9.94, 31.48], [-5.73, 14.34, 30.89], [-8.01, 7.63, 30.36], [-5.3, 11.92, 29.7], [-5.24, 8.9, 29.0], [-7.28, 5.73, 28.35], [-7.58, 8.34, 27.82], [-5.95, 10.84, 27.24], [-3.48, 11.62, 26.76], [-5.53, 8.4, 26.06], [-8.22, 7.26, 25.42], [-5.48, 11.59, 24.67], [-2.98, 12.33, 24.31], [-9.08, 9.23, 23.66], [-6.64, 9.92, 23.17], [-8.74, 6.59, 22.72], [-3.99, 4.65, 36.17], [-1.24, 9.03, 35.68], [-1.58, 11.55, 34.99], [-4.74, 6.58, 34.44], [-2.22, 7.4, 34.13], [-4.28, 4.2, 33.25], [-2.24, 10.49, 32.64], [-4.28, 7.33, 31.96], [-1.81, 8.07, 31.48], [-2.96, 12.47, 30.89], [-5.24, 5.76, 30.36], [-2.53, 10.06, 29.7], [-2.46, 7.03, 29.0], [-4.51, 3.86, 28.35], [-4.8, 6.48, 27.82], [-3.18, 9.0, 27.24], [-0.69, 9.75, 26.7], [-2.75, 6.58, 26.05], [-5.4, 5.43, 25.3], [-2.73, 9.75, 24.72], [-0.21, 10.4, 24.1], [-6.23, 7.29, 23.52], [-3.78, 8.21, 23.23], [-5.71, 4.84, 22.41], [-1.22, 2.79, 36.17], [1.53, 7.16, 35.68], [1.19, 9.68, 34.99], [-1.97, 4.71, 34.44], [0.55, 5.53, 34.13], [-1.51, 2.33, 33.25], [0.54, 8.63, 32.64], [-1.51, 5.46, 31.96], [0.97, 6.21, 31.48], [-0.18, 10.61, 30.89], [-2.46, 3.89, 30.36], [0.25, 8.19, 29.7], [0.32, 5.16, 29.0], [-1.73, 1.99, 28.35], [-2.03, 4.61, 27.82], [-0.42, 7.14, 27.23], [2.06, 7.87, 26.81], [0.03, 4.73, 26.1], [-2.74, 3.62, 25.36], [0.0, 7.8, 24.61], [2.45, 8.64, 24.39], [-3.37, 5.62, 23.46], [-0.81, 6.13, 22.99], [-2.82, 3.18, 22.43], [-9.54, 8.39, 36.17], [-6.79, 12.76, 35.68], [3.97, 7.82, 34.99], [0.81, 2.84, 34.44], [-7.78, 11.13, 34.13], [-9.83, 7.94, 33.25], [3.31, 6.76, 32.64], [1.27, 3.59, 31.96], [-7.36, 11.81, 31.48], [2.59, 8.74, 30.89], [0.31, 2.03, 30.36], [3.02, 6.32, 29.7], [-8.01, 10.76, 29.0], [-10.06, 7.59, 28.35], [0.75, 2.74, 27.82], [2.37, 5.26, 27.25], [-6.26, 13.44, 26.82], [-8.3, 10.32, 26.07], [0.07, 1.67, 25.52], [2.72, 5.97, 24.59], [-5.91, 14.22, 24.41], [-0.58, 3.65, 23.8], [1.7, 4.29, 22.83], [-0.35, 1.24, 22.82]], "largest_force_eV_per_A": 0.034}, "notes_on_the_results": {"warnings": ["TaAs₂ has few states at its Fermi level, which its faces, strain or doping can therefore move, and it's calculated without spin–orbit coupling."]}, "run_times": ["structure search with the learned potential PET-MAD and D3 (216 atoms): 484 s on 16 vCPUs (AMD EPYC).", "r²SCAN+rVV10 relaxation of a slab in our DFT code, 3 runs (96 to 216 atoms): 192 to 796 s each on 16 vCPUs (AMD EPYC, Intel Xeon).", "r²SCAN+rVV10 single point of a slab in our DFT code (216 atoms): 407 s on 60 vCPUs (AMD EPYC).", "r²SCAN+rVV10 single point of a slab in our DFT code, 2 runs (96 to 120 atoms): 201 to 209 s each on 16 vCPUs (AMD EPYC)."]}